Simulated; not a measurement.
{"formula": "AgZrCl5", "space_group": "C2/c", "property": "refractive index and optical absorption", "method": {"name": "r²SCAN+rVV10 by independent particles, moved to HSE06's gap, without excitons, local fields, phonons or spin–orbit coupling", "program": "dft", "known_error": "In our tests on 54 crystals with direct gaps over 1.2 eV, it missed the refractive index measured below the gap by 3% on average, while Abbe numbers were about a quarter too high, and absorption near the edge was often only half the measured."}, "notes": ["Local fields would lower the index and the absorption most for light polarised perpendicular to its layers. In our tests on four layered semiconductors, that index less the one within the layers was 0.2 to 0.6 too high, so a large birefringence may be half the real one, and a small one many times too small or of the wrong sign.", "The onsets share the error of HSE06's gap. In our tests on nine compounds of Cu with an early transition metal, HSE06 was usually too wide, by 0.3 eV on average, and in two such oxides of Ag it was within 0.25.", "Coordinates of k are in the reciprocal axes of the conventional cell.", "The remaining notes are on the crystal's structure and ground state.", "r²SCAN+rVV10 puts Cu's and Ag's filled d levels too high, so such a compound's gap is typically 1 to 2 eV too narrow, and can close."], "caution": "The crystal's structure or ground state is in some doubt; see the notes after the results.", "values": {"refractive_index_at_long_wavelengths": 1.98, "electronic_permittivity": 3.92, "refractive_index_at_589_nm": 2.05, "refractive_index_at_589_nm_by_polarisation": {"at 19° from c": 1.97, "at 41° from a": 2.08, "along b": 2.1}, "birefringence_at_long_wavelengths": 0.111, "birefringence_at_589_nm": 0.131, "abbe_number": 19, "onset_of_direct_absorption_at_1_per_μm_eV": 3.94, "onset_above_band_gap_eV": 0.23, "onset_of_direct_absorption_at_10_per_μm_eV": 4.15, "direct_absorption_at_589_nm_per_μm": 0, "efficiency_of_an_ideal_solar_cell_0.5_μm_thick_by_direct_absorption_percent": 0.1}, "structure": {"cell": {"a": 11.835, "b": 6.612, "c": 9.808, "beta": 112.79}, "sites": [["Ag", "4e", 0, 0.4727, 0.25], ["Zr", "4a", 0, 0, 0], ["Cl", "4e", 0, 0.8711, 0.25], ["Cl", "8f", 0.1104, 0.3137, 0.495], ["Cl", "8f", 0.1915, 0.1659, 0.1324]], "relaxed_in": "r²SCAN+rVV10", "starting_structure": "a calculated one from the Alexandria database"}, "ground_state": {"method": "r²SCAN+rVV10", "program": "dft", "energy_above_hull_meV_per_atom": 72, "magnetic_order": "none"}, "notes_on_the_results": {"notes": ["Every transition is moved up by 0.97 eV, which makes the least direct gap 3.73 eV, as in HSE06. The band gap in HSE06 is 3.71 eV, and without phonons nothing is absorbed between the two.", "The transition across r²SCAN+rVV10's least direct gap, at the zone-boundary point k = (0.5, 0.5, 0), is forbidden or nearly so: its Kane energy 2|p|²/m is under 0.01 eV. The first transition at that point whose mean Kane energy is 1 eV or more lies 1.70 eV higher.", "Some polarisation reaches 1 per μm at 3.92 eV, and at 4.10 eV all of them do, a spread of 0.18 eV. The first polarisation lies at 25° from c and the last at 48° from a, 90° apart.", "Up to 11 eV, the mean ε₂, smoothed by 0.1 eV, has peaks of 5.1 at 5.3 eV and 4.3 at 9.1 eV.", "The remaining notes are on the crystal's structure and ground state.", "The crystal's relaxation moved far from the starting structure."]}, "run_times": {"this_property": ["HSE06 single point with band energies (14 atoms, 30 k-points, bands at 4 k-points): 27 s on 16 vCPUs (Intel Xeon).", "r²SCAN+rVV10 single point with independent-particle optics (14 atoms, 64 k-points, 141 bands, k·p interpolation between the k-points): 1.8 min on 4 vCPUs (Intel Xeon).", "r²SCAN+rVV10 single point with independent-particle optics (14 atoms, 64 k-points, 1 k-point for the optics, 39 empty bands): 3.0 min on 4 vCPUs (Intel Xeon).", "Together these used 26 vCPU-minutes."]}}